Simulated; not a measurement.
{"material": "amorphous SiO₂/largely crystalline HfO₂ with an oxide layer of Y, at 10.9×10¹⁴ cations/cm²", "family": "thinner and thicker dipole layers between amorphous silica and largely crystalline hafnia", "design": {"dopant": "Y", "codopant": null, "share": 50, "cations": 12}, "added_cations_1e14_per_cm2": {"Y": 10.88}, "method": "Learned potentials made this structure. NEP89 quenched the two films, and PET-MAD relaxed them, and then, with every mass set to 25 u, melted the middle of the stack at 5000 K, held it at 3200 K for 4.5 ps, cooled it to 1400 K in 9 ps and then to 100 K, and relaxed it. r²SCAN at 500 eV (PAW, Γ point, dipole correction) then relaxed it for up to 12 steps, towards 0.12 eV/Å. Atoms tagged 0 stayed where the potentials put them, and those tagged 2 moved as one body. The undoped stacks' and crystalline oxides' values were calculated beforehand in the DFT code, with the same PAW files. A threshold shift is the vacuum step of a blank, which is the same stack with a layer of HfO₂, less this stack's. The blank's layer has as many cations as this one. What HSE06 adds to the blank is taken from a blank with eight. No cell was tested for whether bonds still join the silica to the hafnia.", "check_against_measurements": "At this dose the method failed its check. With La, Al and Y, mean shifts from the blank were 0.37 V off, where predicting no shift gives 0.29, though the three came out in the measured order. From the stack with no layer, which wasn't the check's zero, they were 0.20 V off. The measured values were interpolated or scaled from other doses, and the other elements and quantities are unchecked at this one. Measured with Y alone, in other stacks: −0.14 V for 0.1 nm of its oxide, and −0.22 V for 0.7 nm (Zheng et al., IEEE Transactions on Electron Devices, 2022).", "limits": "There is no silicon channel, gate metal or fixed charge, and the layer was put at the interface by hand. The potentials have no explicit long-range electrostatics. PET-MAD's energies favour large dipoles more than r²SCAN's do, so it probably exaggerates differences between layers. The slab's free faces can set its gap. The melt's height is fixed by an assumed volume for each oxide, which the added thickness mostly repeats.", "note": "This is one small glass. Its step scatters from glass to glass by 0.6 to 1.2 V, depending on the layer, so only the mean of many is a prediction. A state's shares are as the DFT code divides it among the atoms, and another division would give other shares.", "zero_of_the_shifts": "The blank only adds HfO₂ to HfO₂, which should shift nothing, yet its vacuum step lies 0.41 ± 0.05 V from that of the stack with no layer, for an unknown cause. So the zero of these shifts is unsure by about that much, and those from the blank were mostly more negative than the measured ones.", "threshold_shift_of_all_cells_V": {"mean": -0.667, "standard_error": 0.079, "cells": 128, "mean_from_the_stack_with_no_layer": -0.257}, "r2SCAN": {"vacuum_step_hafnia_less_silica_eV": -1.287, "slab_gap_eV": 4.185, "highest_filled_state_shares": {"O": 0.94, "Si": 0.01, "Hf": 0.0, "Y": 0.04}, "lowest_empty_state_shares": {"O": 0.39, "Si": 0.0, "Hf": 0.61, "Y": 0.0}, "threshold_shift_V": -0.052, "largest_force_left_eV_per_angstrom": 0.089, "dopants": {"Y": {"effective_coordination_number": 5.14, "oxygen_bond_angstrom": 2.252, "share_of_its_oxygens_on_Si": 0.45, "share_of_its_oxygens_on_Hf": 0.5}}, "Si_O_Si_bridges": 40, "oxygens_on_one_Si": 16, "O_O_bonds": 0}, "structure_from_the_learned_potentials": {"cell_angstrom": [10.5, 10.5, 31.0], "elements": "O O O O O O O O O O Si O O Si O Si O Si Si Si O O Si O Si Si O O O O O O O O O Si Si Si Si O O O O Si Si Si Si O O O O O O Si O Si Si Si O Si Si O O O Si O O O O O O O Hf O O Hf O O O Hf Hf O Hf O Hf Hf Hf Hf O Hf O O Hf O O O Hf Hf Hf O O O O O O O O O O O O Hf Hf O Hf Hf O O O Hf O O Hf O O O O O Hf O O O O O O Hf O O Hf O O O O Hf Y O O O Y O Y Y Y Y Y O Y O Y O O O Y Y O O O O O Y O O O O", "tags": "000000101001100110010111001110000001011111110011010100101011101010111111111211222211112211212122112222211112221211221211111121212122122122112222111111111111111111111111111111", "positions_angstrom": [[5.554, 1.892, 6.437], [6.562, 4.452, 5.929], [10.26, 9.547, 7.874], [0.335, 1.472, 8.993], [4.855, 10.169, 7.802], [3.696, 0.195, 5.461], [4.603, 3.052, 17.782], [0.95, 10.071, 5.548], [1.373, 9.889, 12.958], [6.982, 8.707, 7.902], [5.445, 3.518, 6.731], [4.029, 6.882, 16.81], [3.791, 3.451, 10.972], [2.313, 3.588, 6.365], [0.058, 5.784, 8.14], [3.461, 7.34, 9.805], [5.881, 4.925, 12.885], [0.138, 5.9, 6.526], [1.889, 1.726, 8.597], [4.997, 8.854, 11.577], [4.656, 7.613, 8.707], [1.922, 7.202, 9.286], [3.406, 8.316, 17.224], [10.47, 5.754, 13.275], [2.177, 0.62, 5.921], [10.296, 10.442, 9.203], [1.069, 4.562, 15.326], [3.832, 1.465, 12.457], [6.593, 5.587, 10.407], [8.821, 9.131, 5.844], [3.919, 3.954, 6.273], [5.776, 3.847, 8.321], [0.394, 7.495, 6.176], [2.238, 0.575, 7.529], [6.264, 9.827, 5.661], [8.638, 1.546, 13.176], [7.304, 8.705, 6.289], [2.931, 2.048, 11.256], [0.774, 6.053, 9.562], [6.456, 1.789, 10.661], [8.729, 0.668, 9.632], [8.079, 6.354, 12.498], [3.517, 8.471, 10.967], [2.942, 4.823, 11.205], [7.601, 5.665, 6.371], [6.919, 4.729, 9.125], [8.002, 2.022, 10.268], [9.351, 0.157, 12.755], [7.612, 5.646, 7.994], [3.862, 5.947, 10.515], [9.173, 5.46, 5.925], [8.65, 2.45, 11.786], [2.057, 3.175, 7.912], [10.387, 9.056, 6.332], [0.228, 9.677, 10.552], [5.102, 0.3, 6.317], [6.523, 6.046, 11.941], [5.566, 8.991, 8.667], [1.544, 4.832, 10.32], [0.012, 9.672, 12.203], [0.724, 6.093, 14.831], [7.103, 7.134, 5.834], [5.72, 7.439, 12.003], [1.957, 2.213, 5.499], [9.675, 6.681, 12.169], [1.336, 4.87, 6.015], [5.787, 9.398, 10.241], [9.872, 8.205, 12.577], [1.44, 2.31, 11.711], [10.093, 6.437, 10.634], [2.91, 1.362, 9.796], [8.014, 3.509, 9.509], [8.11, 9.935, 17.428], [3.532, 9.499, 16.081], [3.187, 4.166, 19.811], [1.392, 7.227, 24.007], [9.958, 6.622, 15.692], [8.414, 6.965, 21.858], [8.391, 5.861, 25.483], [10.142, 4.562, 25.111], [4.894, 1.978, 24.01], [4.894, 5.858, 25.479], [10.137, 5.571, 21.482], [10.098, 1.748, 19.885], [3.149, 3.04, 16.026], [8.489, 8.34, 20.235], [6.64, 9.81, 25.109], [6.644, 4.565, 25.11], [9.243, 0.978, 17.264], [6.773, 0.486, 21.285], [6.64, 8.338, 23.717], [4.321, 4.564, 15.504], [1.391, 1.976, 24.011], [6.575, 7.254, 20.001], [1.39, 8.667, 25.532], [8.389, 0.609, 25.486], [4.709, 8.165, 20.263], [10.014, 0.507, 21.416], [10.139, 9.812, 25.11], [3.142, 3.088, 23.725], [10.142, 3.088, 23.723], [8.388, 8.668, 25.529], [4.895, 3.418, 25.536], [7.358, 5.803, 16.669], [1.375, 6.927, 21.822], [4.832, 6.932, 21.906], [4.925, 1.781, 21.847], [4.888, 0.609, 25.482], [10.142, 8.338, 23.72], [3.141, 8.339, 23.72], [10.205, 6.644, 19.752], [8.391, 7.226, 24.004], [3.078, 5.45, 21.387], [1.177, 4.347, 21.305], [4.89, 7.226, 24.005], [3.143, 4.562, 25.112], [8.444, 4.537, 21.052], [1.392, 5.857, 25.48], [10.429, 9.31, 20.33], [6.633, 5.642, 21.293], [8.779, 8.159, 18.197], [1.801, 2.123, 14.74], [1.41, 7.964, 19.865], [1.465, 1.35, 21.759], [8.392, 3.419, 25.536], [4.411, 8.97, 18.407], [10.139, 5.809, 23.524], [7.414, 9.921, 19.483], [8.392, 1.975, 24.011], [3.198, 6.791, 19.881], [1.391, 3.416, 25.539], [3.134, 0.56, 23.525], [8.35, 1.777, 21.826], [3.142, 5.811, 23.525], [10.137, 0.56, 23.526], [3.335, 0.447, 21.452], [4.891, 8.666, 25.533], [6.639, 0.56, 23.525], [4.892, 3.097, 20.013], [8.354, 9.728, 21.756], [1.388, 0.608, 25.484], [6.643, 5.81, 23.522], [6.644, 3.089, 23.722], [3.14, 9.813, 25.11], [7.786, 7.051, 14.933], [1.981, 7.037, 14.685], [6.333, 4.53, 19.439], [7.094, 1.296, 13.659], [5.718, 2.636, 12.402], [2.751, 9.215, 20.698], [4.512, 0.701, 17.661], [6.105, 9.905, 14.817], [1.538, 2.737, 19.66], [8.318, 2.94, 19.523], [0.777, 3.49, 13.285], [9.589, 3.92, 18.004], [5.394, 5.201, 17.388], [5.132, 9.766, 21.364], [10.364, 2.547, 16.396], [6.345, 0.133, 16.873], [5.792, 7.674, 14.707], [4.954, 4.457, 21.596], [4.024, 6.364, 14.367], [2.895, 0.218, 14.12], [9.499, 2.431, 14.241], [4.835, 9.677, 12.941], [6.444, 1.767, 19.695], [8.017, 9.103, 15.544], [1.924, 8.242, 17.947], [9.288, 6.061, 17.678], [1.805, 2.556, 17.471], [4.241, 1.46, 15.546], [2.666, 4.969, 12.775], [3.439, 1.428, 19.694]]}, "structure_after_r2SCAN": {"cell_angstrom": [10.5, 10.5, 31.0], "elements": "O O O O O O O O O O Si O O Si O Si O Si Si Si O O Si O Si Si O O O O O O O O O Si Si Si Si O O O O Si Si Si Si O O O O O O Si O Si Si Si O Si Si O O O Si O O O O O O O Hf O O Hf O O O Hf Hf O Hf O Hf Hf Hf Hf O Hf O O Hf O O O Hf Hf Hf O O O O O O O O O O O O Hf Hf O Hf Hf O O O Hf O O Hf O O O O O Hf O O O O O O Hf O O Hf O O O O Hf Y O O O Y O Y Y Y Y Y O Y O Y O O O Y Y O O O O O Y O O O O", "tags": "000000101001100110010111001110000001011111110011010100101011101010111111111211222211112211212122112222211112221211221211111121212122122122112222111111111111111111111111111111", "positions_angstrom": [[5.554, 1.892, 6.437], [6.562, 4.452, 5.929], [10.26, 9.547, 7.874], [0.335, 1.472, 8.993], [4.855, 10.169, 7.802], [3.696, 0.195, 5.461], [4.915, 2.944, 17.523], [0.95, 10.071, 5.548], [1.338, 9.91, 12.94], [6.982, 8.707, 7.902], [5.445, 3.518, 6.731], [4.294, 6.791, 16.575], [3.833, 3.447, 10.841], [2.313, 3.588, 6.365], [0.058, 5.784, 8.14], [3.464, 7.352, 9.796], [5.901, 4.962, 12.839], [0.138, 5.9, 6.526], [1.889, 1.726, 8.597], [5.02, 8.862, 11.54], [4.656, 7.613, 8.707], [1.939, 7.216, 9.253], [3.666, 8.21, 17.023], [10.579, 5.753, 13.141], [2.177, 0.62, 5.921], [10.296, 10.442, 9.203], [1.148, 4.587, 15.206], [3.868, 1.459, 12.366], [6.59, 5.632, 10.368], [8.821, 9.131, 5.844], [3.919, 3.954, 6.273], [5.776, 3.847, 8.321], [0.394, 7.495, 6.176], [2.238, 0.575, 7.529], [6.264, 9.827, 5.661], [8.727, 1.576, 13.125], [7.304, 8.705, 6.289], [2.99, 2.048, 11.162], [0.796, 6.072, 9.535], [6.543, 1.85, 10.78], [8.735, 0.685, 9.625], [8.128, 6.334, 12.432], [3.533, 8.494, 10.949], [2.974, 4.796, 11.15], [7.601, 5.665, 6.371], [6.919, 4.729, 9.125], [8.065, 2.057, 10.291], [9.291, 0.123, 12.692], [7.612, 5.646, 7.994], [3.865, 5.972, 10.52], [9.173, 5.46, 5.925], [8.84, 2.481, 11.747], [2.057, 3.175, 7.912], [10.387, 9.056, 6.332], [0.211, 9.649, 10.54], [5.102, 0.3, 6.317], [6.566, 6.069, 11.9], [5.566, 8.991, 8.667], [1.548, 4.855, 10.312], [-0.016, 9.662, 12.181], [0.914, 6.116, 14.652], [7.103, 7.134, 5.834], [5.732, 7.444, 11.967], [1.957, 2.213, 5.499], [9.714, 6.682, 12.101], [1.336, 4.87, 6.015], [5.817, 9.416, 10.226], [9.849, 8.194, 12.59], [1.49, 2.315, 11.581], [10.103, 6.505, 10.563], [2.96, 1.314, 9.734], [8.027, 3.534, 9.515], [8.294, 9.978, 17.289], [3.716, 9.428, 15.909], [3.592, 4.073, 19.569], [1.789, 7.085, 23.755], [10.214, 6.766, 15.516], [8.798, 6.844, 21.61], [8.789, 5.72, 25.231], [10.539, 4.42, 24.86], [5.291, 1.836, 23.758], [5.291, 5.717, 25.227], [10.496, 5.455, 21.22], [10.508, 1.628, 19.642], [3.449, 2.954, 15.82], [8.854, 8.245, 20.0], [7.037, 9.669, 24.857], [7.042, 4.424, 24.858], [9.251, 1.178, 17.256], [7.134, 0.382, 21.058], [7.038, 8.196, 23.465], [4.574, 4.493, 15.293], [1.788, 1.834, 23.759], [6.962, 7.107, 19.733], [1.788, 8.525, 25.28], [8.787, 0.467, 25.234], [5.122, 8.068, 20.014], [10.403, 0.403, 21.175], [10.537, 9.671, 24.858], [3.54, 2.946, 23.473], [10.539, 2.946, 23.472], [8.786, 8.526, 25.277], [5.292, 3.276, 25.284], [7.645, 5.799, 16.471], [1.764, 6.808, 21.573], [5.218, 6.814, 21.645], [5.308, 1.662, 21.608], [5.286, 0.467, 25.23], [10.539, 8.196, 23.468], [3.539, 8.197, 23.468], [10.535, 6.582, 19.516], [8.788, 7.084, 23.752], [3.486, 5.357, 21.132], [1.561, 4.263, 21.041], [5.288, 7.085, 23.753], [3.54, 4.42, 24.86], [8.826, 4.415, 20.77], [1.79, 5.716, 25.228], [10.805, 9.211, 20.099], [7.032, 5.501, 21.022], [9.102, 8.186, 17.95], [1.976, 2.123, 14.613], [1.773, 7.855, 19.67], [1.851, 1.254, 21.534], [8.79, 3.277, 25.284], [4.68, 8.864, 18.185], [10.536, 5.668, 23.272], [7.621, 9.754, 19.308], [8.789, 1.834, 23.759], [3.605, 6.695, 19.631], [1.788, 3.274, 25.287], [3.532, 0.418, 23.273], [8.742, 1.652, 21.578], [3.539, 5.669, 23.273], [10.535, 0.418, 23.274], [3.716, 0.319, 21.221], [5.289, 8.525, 25.281], [7.036, 0.419, 23.273], [5.285, 2.981, 19.778], [8.739, 9.621, 21.501], [1.786, 0.466, 25.232], [7.041, 5.668, 23.27], [7.042, 2.947, 23.47], [3.538, 9.672, 24.858], [8.048, 7.188, 14.819], [2.206, 7.005, 14.449], [6.692, 4.41, 19.165], [7.184, 1.406, 13.628], [5.703, 2.672, 12.48], [3.114, 9.109, 20.469], [4.617, 0.603, 17.453], [6.254, 9.964, 14.694], [1.92, 2.653, 19.472], [8.714, 2.776, 19.186], [0.861, 3.474, 13.174], [10.014, 3.932, 17.829], [5.703, 5.109, 17.17], [5.491, 9.647, 21.159], [10.658, 2.52, 16.267], [6.49, 0.074, 16.775], [6.037, 7.719, 14.579], [5.362, 4.33, 21.358], [4.272, 6.355, 14.225], [2.987, 0.135, 13.987], [9.657, 2.367, 14.2], [4.869, 9.682, 12.899], [6.828, 1.666, 19.481], [8.235, 9.249, 15.39], [2.193, 8.095, 17.731], [9.597, 6.047, 17.461], [2.15, 2.385, 17.284], [4.487, 1.368, 15.264], [2.752, 4.851, 12.73], [3.802, 1.333, 19.479]]}, "run_times": ["melt and quench of 2 cells with the learned potential PET-MAD, 64 runs (174 atoms): 2,222 to 5,512 s each on 4 vCPUs (AMD EPYC, Intel Xeon).", "r²SCAN relaxation, 128 runs (174 atoms): 111 to 937 s each on 16 vCPUs (AMD EPYC, Intel Xeon).", "HSE06 single point, 4 runs (174 atoms): 446 to 554 s each on 16 vCPUs (AMD EPYC)."]}